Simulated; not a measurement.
{"formula": "FeRuIrAl", "space_group": "F-43m", "property": "optical response and colour of a metal", "method": {"name": "r²SCAN", "program": "dft", "known_error": "In our tests on 21 metals, its reflectance near 633 nm missed the measured one by 4 percentage points in the median, but by 19 to 28 in copper, TiN and AuAl₂, and in an earlier test by 38 in VN."}, "notes": ["The spectrum is that of independent particles, without local fields or spin–orbit coupling. The free electrons' damping isn't calculated, but taken as 0.1 eV. The transitions between bands are smeared by 0.1 eV, and their lifetimes, which would smooth peaks and dips, are left out.", "A reflectance is a flat surface's at normal incidence, and the colour is that of its mirror reflection in daylight. They and ε are means over polarisations. The film is free-standing and has that mean ε, and the sunlight is AM1.5G. The sphere is far smaller than the wavelength, and a value for a range is a mean over photon energy.", "These are the figures of the magnetic order that is given, and can change much with that order. The plasma energy and colour can be far off if the moments are false.", "The lowest plasmon is taken as the first energy at which ε₁ rises through zero with an ε₂ under 2, or under 5 if that zero is sharp. The strongest peak of energy loss can lie far higher. Over 8 eV ε₁ often grazes zero, so the plasmon can be many eV wide, and another zero could have counted. Its energy hasn't been tested against measurement.", "The remaining notes are on the crystal's structure and ground state.", "r²SCAN puts the magnetic metals Cr, Fe and Co too low in energy beside many of their compounds, so one that has been made can seem unstable, most of all where that element is among its competing phases.", "r²SCAN can give a metal moments that are too large, or that the real one lacks, and can choose the wrong order."], "structure": {"cell": {"a": 5.971}, "sites": [["Fe", "4a", 0, 0, 0], ["Ru", "4c", 0.25, 0.25, 0.25], ["Ir", "4d", 0.75, 0.75, 0.75], ["Al", "4b", 0.5, 0.5, 0.5]], "relaxed_in": "r²SCAN", "starting_structure": "a calculated one from the Alexandria database"}, "values": {"unscreened_plasma_energy_of_free_electrons_eV": 4.71, "lowest_plasmon_eV": 20.53, "interband_onset_eV": null, "reflectance_percent": {"450 nm": 62, "550 nm": 55, "633 nm": 54, "650 nm": 53}, "permittivity_at_633_nm": {"ε1": 18, "ε2": 28}, "interband_ε2": {"0.5 eV": 26, "0.75 eV": 13, "1 eV": 16, "1.25 eV": 12, "1.5 eV": 11, "2 eV": 28, "3 eV": 21, "5 eV": 8.0}, "colour_CIELAB": {"L*": 79, "a*": 2, "b*": -5, "C*": 6}, "sunlight_absorbed_by_an_opaque_piece_percent": 46, "daylight_through_a_10_nm_film_percent": 15, "absorption_of_a_small_sphere_in_water_um2_per_um3": {"400 to 700 nm": 8.2, "700 to 1350 nm": 5.0}, "mean_interband_ε2_from_800_to_2500_nm": 15}, "ground_state": {"method": "r²SCAN", "program": "dft", "energy_above_hull_meV_per_atom": 8, "magnetic_order": "ferromagnetic"}, "notes_on_the_results": {"notes": ["The mean ε₁ first rises through zero at 1.07 eV, but with an ε₂ of 16 that is too damped to count as a plasmon. The lowest zero that is sharp, or has little loss, is the plasmon at 20.53 eV.", "Up to 8 eV, the mean ε₂ of the transitions between bands has a local peak of 33 at 2.7 eV. It is already over 1 at 0.3 eV, the lowest energy that is looked at, so no onset is given. A clear window, in which it stays under 1 just above the plasmon, is looked for only where the plasmon lies under 5 eV.", "Between 0.5 and 5 eV, a small sphere of it in water absorbs with its most prominent peak at 1.18 eV, where its cross-section for each volume is 7.1 μm² per μm³ and ε is 3.8 + 14i. By 5 eV that cross-section has risen further, to 66. The sphere's plasmon needs ε₁ near −3.5 and a small ε₂."]}, "run_times": {"this_property": ["r²SCAN single point with independent-particle optics (4 atoms, 16×16×16 k-mesh, 62 bands, k·p interpolation between the k-points, spin-polarised): 73 s on 4 vCPUs (AMD EPYC)."]}}